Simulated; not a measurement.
{"formula": "Sr3MnO5", "space_group": "I4/mcm", "property": "effective masses", "method": {"name": "r²SCAN+U without spin–orbit coupling or phonons, as the bare bands' conductivity masses, averaged over each edge's carriers at 300 K", "program": "The DFT code and BoltzTraP2 26.3.1"}, "notes": ["A carrier's mass is the harmonic mean over directions.", "The distance to the next band is the least at one k-point, among the states within 0.1 eV of the edge.", "The moments are held in their order, which a real crystal may have lost at 300 K. Another order, even of nearly the same energy, can halve or double a heavy mass.", "These masses can depend strongly on the U, and with the same U two codes differed by a quarter in one of our tests. Real carriers in such a crystal may hop as small polarons, which are left out.", "Coordinates of k are in the reciprocal axes of the conventional cell.", "The remaining notes are on the crystal's structure and ground state.", "In our tests on oxides, the gap in r²SCAN with a U missed measured ones by 0.5 eV on average, and was about as often too wide as too narrow.", "r²SCAN+U can choose the wrong magnetic order, or give one to a crystal that really has none."], "caution": "Some of these results are doubtful; see the notes after them.", "values": {"electron_mass_mₑ": 42, "electron_masses_by_direction_mₑ": {"in the ab plane": 49, "along c": 32}, "electron_density_of_states_mass_mₑ": 28, "effective_density_of_conduction_states_at_300_K_per_cm3": 3.6e+21, "conduction_bottom_at": "near k = (0.3, 0.3, 0)", "distance_to_the_next_conduction_band_of_its_spin_eV": 0.0, "hole_mass_mₑ": 3.6, "hole_masses_by_direction_mₑ": {"in the ab plane": 6.7, "along c": 1.9}, "hole_density_of_states_mass_mₑ": 4.9, "effective_density_of_valence_states_at_300_K_per_cm3": 2.7e+20, "valence_top_at": "Γ", "distance_to_the_next_valence_band_of_its_spin_eV": 0.05}, "structure": {"cell": {"a": 6.804, "c": 11.475}, "sites": [["Sr", "4a", 0, 0, 0.25], ["Sr", "8h", 0.1761, 0.6761, 0], ["Mn", "4b", 0, 0.5, 0.25], ["O", "4c", 0, 0, 0], ["O", "16l", 0.1366, 0.6366, 0.3527]], "relaxed_in": "r²SCAN+U (U = 1.7 eV on Mn)", "starting_structure": "a guess, made by putting other elements into a known structure and scaling its cell"}, "ground_state": {"method": "r²SCAN+U", "program": "dft", "energy_above_hull_meV_per_atom": 130, "magnetic_order": "antiferromagnetic"}, "notes_on_the_results": {"notes": ["HSE06 puts the valence top at zone-boundary point k = (0.5, 0.5, 0.5), so the holes' masses may differ from these.", "The gap of these bands, 1.49 eV, is well under HSE06's, 2.82, but HSE06 can overstate the gaps of such compounds, so either may be the nearer."], "on_the_method": {"known_error": "We have no test on magnets or on bands as narrow as its electrons' and holes', whose masses depend strongly on the functional and the U, and whose real carriers often hop as small polarons."}}, "run_times": {"this_property": ["r²SCAN+U single point with band energies, 5 runs (18 atoms, 144 k-points, spin-polarised): from 22 s (bands at 27 k-points) to 94 s (bands at 320 k-points) on 16 vCPUs (AMD EPYC), summing to 5.3 min.", "BoltzTraP2, band interpolation and Boltzmann transport (18 atoms, 12 bands, 406 irreducible k-points): 6 s on 4 vCPUs (AMD EPYC).", "Together these used 86 vCPU-minutes."]}}